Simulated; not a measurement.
{"formula": "ZnIn2Se4", "space_group": "P-42m", "property": "phonon spectrum", "method": {"name": "harmonic phonons by finite displacements in r²SCAN+rVV10", "program": "The DFT code for the forces and phonopy 4.13 for the interpolation, with our own scripts for the force constants and sums", "known_error": "In our tests of r²SCAN on insulators without moments, the highest optical frequency at Γ, without any longitudinal shift, was typically 1.3% from the measured one (91 crystals) and the entropy at 298 K 1.2% (62), with nine in ten within about 6 and 4%, but one soft polar mode was 30% too low."}, "notes": ["The force constants are from frozen waves at 6 distinct wavevectors, on a superlattice that is at least 11 Å across.", "The LO–TO splitting is from Born charges and ε∞ found by perturbation theory with r²SCAN.", "The optical frequencies at Γ are without the shift of the longitudinal modes.", "The sums over the modes are given whether or not the crystal survives to each temperature, and leave out anharmonicity and thermal expansion.", "An instability between the calculated wavevectors could be missed, as could a weak one to a uniform strain.", "The Debye temperature is that of a Debye spectrum with the same mean frequency, and can lie far from the usual one, which rests on the sound waves.", "The dispersion's lines are in the reciprocal axes of the conventional cell, and run from Γ up to the wave that doubles the primitive cell. A point with * is interpolated, which is least sure for the lowest branches, and can make a real mode imaginary. At ζ = 0 the longitudinal modes have their shift for that direction.", "The remaining notes are on the crystal's structure and ground state.", "The gap in r²SCAN+rVV10 is typically 20 to 30% too narrow, by our tests."], "structure": {"cell": {"a": 5.76, "c": 5.657}, "sites": [["Zn", "1a", 0, 0, 0], ["In", "2f", 0.5, 0, 0.5], ["Se", "4n", 0.2632, 0.2632, 0.2155]], "relaxed_in": "r²SCAN+rVV10", "starting_structure": "a calculated one from the Alexandria database"}, "values": {"has_imaginary_modes": false, "highest_frequency_cm-1": 244, "optical_frequencies_at_gamma_cm-1": [54, 62, 62, 83, 83, 86, 147, 170, 190, 192, 192, 199, 206, 206, 210, 210, 216, 216], "highest_longitudinal_frequency_at_gamma_cm-1": 241, "frequencies_at_zone_boundary_cm-1": {"A": [31, 34, 34, 48, 59, 59, 59, 63, 131, 166, 170, 184, 184, 192, 193, 206, 206, 206, 217, 221, 221], "M": [37, 55, 55, 57, 72, 72, 82, 95, 102, 144, 166, 166, 187, 195, 201, 203, 205, 206, 206, 233, 233], "R": [39, 54, 54, 63, 72, 72, 77, 87, 106, 148, 156, 167, 179, 197, 203, 208, 210, 215, 216, 222, 226], "X": [46, 47, 57, 61, 69, 75, 83, 91, 96, 138, 161, 171, 182, 194, 199, 203, 211, 215, 218, 221, 238], "Z": [47, 47, 59, 59, 68, 69, 89, 89, 100, 145, 147, 188, 193, 193, 198, 200, 200, 207, 207, 228, 244]}, "dispersion_cm-1": {"(ζ, 0, 0)": {"ζ = 0": [0, 0, 0, 54, 62, 63, 83, 86, 87, 147, 170, 190, 192, 197, 199, 206, 208, 210, 216, 216, 238], "ζ = 1/8*": [16, 16, 24, 55, 63, 65, 83, 87, 88, 146, 170, 185, 192, 192, 205, 207, 210, 211, 215, 216, 238], "ζ = 1/4*": [30, 31, 45, 56, 64, 69, 83, 88, 92, 143, 170, 174, 187, 193, 202, 207, 213, 213, 215, 215, 238], "ζ = 3/8*": [40, 43, 56, 62, 64, 74, 83, 90, 95, 140, 165, 171, 183, 194, 200, 205, 212, 215, 217, 219, 238], "ζ = 1/2": [46, 47, 57, 61, 69, 75, 83, 91, 96, 138, 161, 171, 182, 194, 199, 203, 211, 215, 218, 221, 238]}, "(ζ, ζ, 0)": {"ζ = 0": [0, 0, 0, 54, 62, 63, 83, 86, 87, 147, 170, 190, 192, 197, 199, 206, 208, 210, 216, 216, 238], "ζ = 1/8*": [16, 26, 36, 56, 63, 66, 83, 86, 90, 145, 170, 183, 184, 198, 201, 207, 210, 214, 215, 217, 237], "ζ = 1/4*": [29, 48, 60, 60, 64, 72, 79, 89, 96, 141, 172, 173, 175, 198, 202, 206, 207, 211, 216, 225, 234], "ζ = 3/8*": [38, 56, 57, 65, 67, 70, 80, 93, 100, 142, 167, 169, 181, 197, 202, 205, 205, 207, 212, 231, 232], "ζ = 1/2": [37, 55, 55, 57, 72, 72, 82, 95, 102, 144, 166, 166, 187, 195, 201, 203, 205, 206, 206, 233, 233]}, "(0, 0, ζ)": {"ζ = 0": [0, 0, 0, 54, 62, 62, 83, 83, 88, 147, 180, 190, 192, 192, 199, 206, 206, 210, 210, 216, 241], "ζ = 1/8*": [16, 16, 24, 56, 62, 62, 84, 84, 90, 146, 175, 192, 192, 193, 197, 205, 205, 210, 210, 219, 241], "ζ = 1/4*": [31, 31, 45, 62, 62, 62, 86, 86, 94, 144, 165, 192, 193, 193, 196, 203, 203, 209, 209, 223, 242], "ζ = 3/8*": [42, 42, 61, 61, 62, 67, 88, 88, 98, 143, 154, 189, 193, 193, 198, 200, 200, 207, 207, 227, 243], "ζ = 1/2": [47, 47, 59, 59, 68, 69, 89, 89, 100, 145, 147, 188, 193, 193, 198, 200, 200, 207, 207, 228, 244]}}, "density_of_states": {"bin_width_cm-1": 20, "percent_of_modes": [0, 4, 11, 17, 7, 3, 1, 5, 10, 10, 22, 9, 0]}, "mean_frequency_cm-1": 141, "mean_frequency_by_element_cm-1": {"Zn": 142, "In": 126, "Se": 148}, "debye_temperature_of_the_mean_frequency_K": 270, "widest_gap_cm-1": 7, "branch_groups": [{"branches": 9, "range_cm-1": [0, 131], "kinetic_energy_percent": {"Se": 47, "In": 38, "Zn": 15}}, {"branches": 12, "range_cm-1": [138, 244], "kinetic_energy_percent": {"Se": 64, "In": 21, "Zn": 14}}], "zero_point_energy_meV_per_atom": 26.2, "vibrational_free_energy_meV_per_atom": {"50 K": 25, "100 K": 19, "200 K": -5, "298 K": -40, "600 K": -192, "1000 K": -453}, "vibrational_entropy_J_per_K_mol_atoms": {"50 K": 6.3, "100 K": 15.7, "200 K": 29.8, "298 K": 39.1, "600 K": 56.1, "1000 K": 68.8}, "isochoric_heat_capacity_J_per_K_mol_atoms": {"50 K": 9.7, "100 K": 17.5, "200 K": 22.6, "298 K": 23.8, "600 K": 24.7, "1000 K": 24.8}, "isochoric_specific_heat_at_298_K_J_per_g_K": 0.273, "mean_on_site_force_constant_N_per_m": {"Zn": 94, "In": 144, "Se": 121}, "rms_displacement_along_one_axis_at_298_K_Å": {"Zn": 0.125, "In": 0.114, "Se": 0.113}, "rms_displacement_along_one_axis_at_0_K_Å": {"Zn": 0.05, "In": 0.042, "Se": 0.045}, "rms_displacement_by_axis_at_298_K_Å": {"Zn": {"c": 0.117, "perpendicular to c": 0.129}, "In": {"c": 0.119, "perpendicular to c": 0.111}, "Se": {"c": 0.11, "perpendicular to c": 0.115}}}, "ground_state": {"method": "r²SCAN+rVV10", "program": "dft", "energy_above_hull_meV_per_atom": 0, "magnetic_order": "none"}, "notes_on_the_results": {"notes": ["The zone's boundary is listed only where a wave doubles the cell. The softest mode there has 60% of its kinetic energy on In and 40% on Se, and moves the atoms mostly perpendicular to c. In moves furthest."]}, "run_times": {"this_property": ["r²SCAN+rVV10 single point, 9 runs (7 atoms, 128 k-points): 15 to 24 s each on 4 vCPUs (AMD EPYC), summing to 3.2 min.", "r²SCAN+rVV10 single point, 23 runs (14 atoms): from 13 s to 20 s (both of those: 4×4×4 k-mesh) on 16 vCPUs (AMD EPYC), summing to 6.2 min.", "r²SCAN DFPT permittivity and Born charges with their ground state (7 atoms, 128 k-points, 432-point k-mesh for the density and further k-points of its own for the field's response): 43 s on 16 vCPUs (AMD EPYC).", "phonopy, phonon spectrum and thermal properties from given force constants (7 atoms): 1 s on 4 vCPUs (Intel Xeon).", "phonopy, phonon density of states from given force constants (7 atoms): 1 s on 4 vCPUs (Intel Xeon).", "phonopy, phonon dispersion from given force constants (7 atoms): 1 s on 4 vCPUs (Intel Xeon).", "Together these used 2.1 vCPU-hours."]}}